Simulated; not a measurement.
{"film": "amorphous In–Ga–Zn oxide (In:Ga:Zn = 4:1:1)", "defect": "one added H", "method": "Plane-wave PAW DFT in VASP 6.6.1, with the potentials In_d, Ga_d_GW, Zn, O and H, at 450 eV, in a periodic amorphous cell of about 72 metal atoms, made self-consistent at the one k-point (¼, ¼, ¼). Each run begins with a rough one in PBEsol, which in a charged cell gives a BRMIX warning, as it starts from neutral atoms. Every run is a single point at a structure that r²SCAN relaxed in our DFT code, in a cell that a learned potential had quenched. A defect's structure is a minimum from a search about one site. It needn't be the lowest there, nor its charge the stable one. The cell has one defect for about 100 O, and a uniform background cancels any charge. Its O are matched to the perfect film's by the least movement, which also names any vacant site, and a distance from the defect is from the nearest of that site and its H. r²SCAN and LAK are meta-GGAs, and HSE06 is a screened hybrid. A shift is a core electron's binding energy, as XPS sees it, less its element's mean in the perfect cell. An initial-state shift has no hole, and is that of the depth of r²SCAN's 1s level, for the metals too. A shift with the hole comes from the cost in total energy of taking an electron from one atom's O 1s, In 3d, Ga 2p or Zn 2p shell and out of the cell, while the valence electrons relax, without spin, and the atoms and the other core electrons are held. That cost less the 1s level's depth is set against its mean over eight O, or two atoms of that metal, drawn at random from the perfect cell, and the difference is added to the initial-state shift. A defect's cell is aligned with the perfect one on the levels of the half of the atoms that lie furthest from the defect. The atoms described are any hydroxyl's O, the nearest metal to any H on metal and, where electrons are trapped, the nearby metal or pair of metals whose spheres gain most s electrons in r²SCAN. Beside an H, those must also match the metals that hold the electrons in our DFT code. If that leaves no O or no metal, the most changed one is added, which is that within 4 Å whose 1s level the defect moves most, up or down. In, Ga and Zn count as bonded to O within 2.65, 2.35 and 2.5 Å, and to H within 2.45, 2.2 and 2.25, and H to O within 1.3.", "film's_making": "The film is modelled by 7 cubic, periodic and stoichiometric cells of 174 atoms, with no surface and no hydrogen of their own. A learned potential cooled each from a melt, at 10 K/ps from 1,900 to 700 K, at no pressure. 1 more of this film's cells was dropped for beginning to crystallise. r²SCAN relaxed the cells to zero pressure, though a cube keeps a shear stress of about 1 GPa, and aged them: it put a vacancy (neutral, and +2) or a proton at each O, or a hydride beside each metal atom, relaxed, undid that and relaxed again, and kept any form that was over 0.04 eV lower with no O–O or metal–metal bond. A wider search can still find lower ones. A sputtered or ALD film isn't made so, and its structure may differ.", "known_errors": "An initial-state shift can have the wrong sign beside a defect: in our first 450 or so defects, r²SCAN's hole added 0.4 to 1.0 eV at a hydroxyl, and took 0.3 to 1.0 eV from a metal with trapped electrons, 0.2 ± 0.1 from a hydride's metal and 0.1 ± 0.2 from an O beside a vacancy. Beside a charged defect that was alone, with no free carriers, the shifts would be roughly 0.2 eV higher for each positive charge and lower for each negative one, which can be 100% of them, and that isn't added. The few drawn atoms leave the zero of the shifts with a hole unsure by about 0.04 eV, or 8% of a shift of 0.5 eV. In five defects' cells, a cutoff of 600 eV or four k-points moved r²SCAN's shifts by at most 0.01 eV, or 2% of their mean size. Between gases, such shifts were within about 5% of those of PySCF with all electrons, though each metal had only two or three gases. No larger cell was tried, and no second code has repeated a film.", "lab_check": "Against hydroxyls' measured O 1s shifts in eight crystalline hydroxides and oxyhydroxides, r²SCAN's were 14% (0.16 eV) off on average, mostly too small, which passes our bar of 25%. LAK's and HSE06's were 12% off. In amorphous InGaZnO₄, ZnGa₂O₄ and ZnAl₂O₄, seven separations of O 1s from a metal's line, less the same in that metal's own oxide, were 92% (0.23 eV) off in r²SCAN, which misses that bar, though the sources themselves scatter by 0.1 to 0.3 eV. The shifts of metal–metal bonds in GaSe and InSe had the right sign and were 33% too small, but are too few for a test. No shift at a vacancy or a hydride was checked.", "series": "XPS shifts: added H atoms in amorphous In–Ga–Zn oxide (In:Ga:Zn = 4:1:1)", "cell": {"name": "cell 6, site 86", "atoms_with_no_defect": "In48 Ga12 Zn12 O102", "side_Å": 13.17, "film's_density_g/cm³": 6.37}, "charge": "−1", "hydrogen_is": "H on metal", "atoms_within_4_Å_of_the_defect_or_described_below,_by_their_numbers_in_this_cell,_xyz_in_Å": "H 174: 0.00 0.00 0.00; Zn 62: -0.36 0.94 -1.44; In 45: 1.40 -1.02 0.63; O 152: -1.45 -0.53 -1.98; O 147: 1.61 0.48 2.26; O 111: 2.72 0.74 -0.32; O 102: -2.39 1.71 0.22; O 89: 0.17 -2.30 1.86; O 86: 0.13 2.83 -1.11; O 127: 2.09 -1.93 -1.17; Zn 70: -1.12 -2.40 -1.74; O 163: 1.02 0.97 -3.04; Ga 53: 2.51 1.97 1.09; Ga 52: 0.36 0.94 3.51; O 166: -2.34 -2.86 -0.11; O 115: 1.22 3.07 1.87; In 39: 2.30 2.29 -1.97; Ga 55: -1.21 -3.40 1.31; O 88: -1.03 2.07 3.12; Ga 56: -3.61 1.11 -1.03; O 170: 3.23 -1.58 1.62; Zn 60: -3.58 -1.53 0.75", "about_this_form": ["This form came from a search for H on metal, which usually isn't the lowest at this charge: in r²SCAN a hydroxyl beside a metal–metal bond is often lower.", "The film doesn't go back once this defect is undone, so its changes include a lasting rearrangement."], "atoms": [{"line": "O 1s of atom 127", "is": "the most changed O within 4 Å", "neighbours_(and_how_many_O_each_metal_has)": "In at 2.02 Å (5 O), In at 2.13 Å (5 O), In at 2.15 Å (5 O)", "from_the_defect_Å": 3.08, "in_the_perfect_film": "In at 2.00 Å (5 O), In at 2.12 Å (5 O), In at 2.15 Å (6 O)", "moved_from_there_Å": 0.29, "initial-state_shift_in_r²SCAN_eV": -0.52, "of_which_the_change_from_the_perfect_film_eV": 0.29, "shift_with_the_hole_eV": {"r²SCAN": -0.58, "LAK": -0.57, "HSE06": -0.58}}, {"line": "Zn 2p of atom 62", "is": "the nearest metal to an H on metal", "neighbours": "O at 1.90, 1.98 and 2.12 Å; H at 1.75 Å; nearest metal In at 3.04 Å", "from_the_defect_Å": 1.75, "in_the_perfect_film": "O at 1.91, 2.02, 2.02 and 2.06 Å; nearest metal In at 3.04 Å", "moved_from_there_Å": 0.22, "initial-state_shift_in_r²SCAN_eV": 0.25, "of_which_the_change_from_the_perfect_film_eV": 0.57, "shift_with_the_hole_eV": {"r²SCAN": -0.03, "LAK": -0.1, "HSE06": -0.03}}], "other_atoms_within_4_Å": {"columns": "the atom (and its neighbours), its distance from the defect in Å, its initial-state shift in r²SCAN, and the change in that from the perfect film, in eV", "rows": ["In 45 (5 O and 1 H, was 6 O) 1.84 -0.23 0.36", "O 152 (InZn2) 2.51 -0.56 0.19", "O 147 (In2Ga2) 2.82 -0.09 0.07", "O 111 (In3Ga) 2.84 -0.32 0.02", "O 102 (In2Ga) 2.95 0.14 0.06", "O 89 (In2Ga) 2.96 -0.05 0.13", "O 86 (In3Zn) 3.04 -0.17 -0.06", "Zn 70 (4 O) 3.17 -0.02 0.18", "O 163 (InGaZn2) 3.35 -0.14 -0.06", "Ga 53 (5 O) 3.37 -0.16 0.12", "Ga 52 (4 O) 3.65 -0.11 0.10", "O 166 (InGaZn2) 3.69 0.29 0.02", "O 115 (In2Ga) 3.79 -0.34 -0.10", "In 39 (7 O) 3.80 0.05 0.01", "Ga 55 (4 O) 3.84 -0.05 0.01", "O 88 (In2Ga) 3.89 0.24 0.04", "Ga 56 (4 O) 3.92 -0.03 0.06", "O 170 (In3) 3.94 -0.51 0.15", "Zn 60 (4 O) 3.97 0.30 0.01"]}, "initial-state_shifts_in_r²SCAN_of_the_cell's_102_O": {"mean_change_from_the_perfect_film_of_the_12_within_4_Å_eV": 0.06, "greatest_eV": {"here": 0.65, "at_the_same_sites_in_the_perfect_film": 0.69}, "number_over_+0.8_eV": {"here": 0, "at_the_same_sites_in_the_perfect_film": 0}}, "rough_addition_to_the_shifts_beside_the_defect_if_it_were_alone,_with_no_background_or_free_carriers,_as_a_point_charge_in_the_film's_calculated_static_permittivity_eV": -0.18, "mean_seconds_for_one_hole_on_16_vCPUs,_with_the_last_two_starting_from_r²SCAN's_orbitals": {"the start in PBEsol": 223, "r²SCAN": 312, "LAK": 478, "HSE06": 1892}, "run_times": ["r²SCAN ground state, with core levels and field gradients, in VASP, 2 runs (174 to 175 atoms): 815 to 996 s each on 16 vCPUs (AMD EPYC, Intel Xeon).", "single points with a core hole in r²SCAN, then LAK, then HSE06, in VASP, 2 runs (175 atoms): 2,786 to 3,027 s each on 16 vCPUs (Intel Xeon).", "LAK ground state, with core levels and field gradients, in VASP (175 atoms): 885 s on 16 vCPUs (Intel Xeon).", "HSE06 ground state, with core levels and field gradients, in VASP (175 atoms): 4,268 s on 16 vCPUs (AMD EPYC)."]}